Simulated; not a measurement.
{"formula": "Cu2MgSnSe4", "space_group": "I-4", "property": "effective masses", "method": {"name": "r²SCAN without spin–orbit coupling or phonons, as the bare bands' conductivity masses, averaged over each edge's carriers at 300 K", "program": "The DFT code and BoltzTraP2 26.3.1"}, "notes": ["A carrier's mass is the harmonic mean over directions.", "The distance to the next band is the least at one k-point, among the states within 0.1 eV of the edge.", "A density-of-states mass gives the effective density of states at 300 K, and can lie under the conductivity mass where a band isn't parabolic.", "Spin–orbit coupling on its heavy atoms can change the masses markedly.", "The remaining notes are on the crystal's structure and ground state.", "The ground state's two gaps alone don't show whether spin–orbit coupling has inverted the bands.", "r²SCAN puts Cu's and Ag's filled d levels too high, so such a compound's gap is typically 0.6 to 1.1 eV too narrow, and can close."], "caution": "Some of these results are doubtful; see the notes after them.", "structure": {"cell": {"a": 5.755, "c": 11.592}, "sites": [["Cu", "2a", 0, 0, 0], ["Cu", "2c", 0, 0.5, 0.25], ["Mg", "2b", 0, 0, 0.5], ["Sn", "2d", 0, 0.5, 0.75], ["Se", "8g", 0.2267, 0.25, 0.1239]], "relaxed_in": "r²SCAN", "starting_structure": "a calculated one from the Open Quantum Materials Database"}, "values": {"electron_mass_mₑ": 0.09, "electron_masses_by_direction_mₑ": {"in the ab plane": 0.088, "along c": 0.092}, "electron_density_of_states_mass_mₑ": 0.076, "effective_density_of_conduction_states_at_300_K_per_cm3": 5.2e+17, "conduction_bottom_at": "Γ", "distance_to_the_next_conduction_band_eV": 1.57, "hole_mass_mₑ": 0.91, "hole_masses_by_direction_mₑ": {"in the ab plane": 0.92, "along c": 0.9}, "hole_density_of_states_mass_mₑ": 1.6, "effective_density_of_valence_states_at_300_K_per_cm3": 5.1e+19, "valence_top_at": "Γ", "distance_to_the_next_valence_band_eV": 0.0}, "ground_state": {"method": "r²SCAN", "program": "dft", "energy_above_hull_meV_per_atom": 21, "magnetic_order": "none"}, "notes_on_the_results": {"notes": ["The gap of these bands, 0.27 eV, is well under HSE06's with spin–orbit coupling, 0.89, so a light band's mass is probably too light."], "on_the_method": {"known_error": "These bands' gap is far from HSE06's, which our tests don't cover, and a light band's mass can then be off by a factor of two or more."}}, "run_times": {"this_property": ["r²SCAN single point with band energies (8 atoms, 128 k-points, bands at 39 k-points): 24 s on 4 vCPUs (AMD EPYC).", "r²SCAN single point with band energies, 5 runs (8 atoms, 128 k-points): from 16 s (bands at 262 k-points) to 27 s (bands at 320 k-points) on 16 vCPUs (AMD EPYC), summing to 1.8 min.", "BoltzTraP2, band interpolation and Boltzmann transport (8 atoms, 4 bands, 767 irreducible k-points): 23 s on 4 vCPUs (AMD EPYC).", "Together these used 31 vCPU-minutes."]}}